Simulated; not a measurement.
{"formula": "PuOF", "space_group": "P4/nmm", "property": "dielectric response", "method": {"name": "r²SCAN finite displacements for the vibrations and the Born charges, by forces and Berry phases, and HSE06 perturbation theory for the electronic permittivity, at 0 K, in its magnetic order and averaged over that order's domains", "program": "dft", "known_error": "In our tests of this method on magnetic insulators in which HSE06 gave a value, most of them with a U, the electronic permittivity was typically 5% from the measured one (12 crystals, whose mean errors reached 10%), and the static one typically 7% (15, many measured at room temperature, whose mean errors reached 21%)."}, "notes": ["Perturbation theory here doesn't take r²SCAN with spin, so the electronic permittivity is HSE06's, on the same structure.", "The indices and the reflectance, at normal incidence, hold well below the gap and above the vibrations, and the polarisability is by Clausius and Mossotti's relation. A single permittivity is a mean over directions, and the single index and the reflectance follow from the mean electronic permittivity. The principal indices are listed lowest first, and the birefringence is their spread.", "Tensors have x along a and y in the plane of a and b, and a Born tensor is that of the atom at its site's listed position, with a row for each direction of the field.", "The listed frequencies are harmonic, at Γ and transverse, with each degenerate set given once. Stability away from Γ wasn't calculated.", "The values leave out spin–orbit coupling.", "The remaining notes are on the crystal's structure and ground state.", "A partly filled 5f shell has several states in r²SCAN, and a calculation can end in one that is up to 0.1 eV per atom above the lowest, with another gap and another ranking of the magnetic orders.", "r²SCAN puts the filled 5f levels of plutonium too high and the empty ones too low, so the real gap may be much wider than r²SCAN's, as it was by 1.5 to 2 eV in our tests of three dioxides.", "r²SCAN can choose the wrong magnetic order, or give one to a crystal that really has none."], "caution": "Some of these results are doubtful; see the notes after them.", "structure": {"origin_choice": 2, "cell": {"a": 3.975, "c": 5.724}, "sites": [["Pu", "2c", 0.25, 0.25, 0.2158], ["O", "2a", 0.75, 0.25, 0], ["F", "2b", 0.75, 0.25, 0.5]], "relaxed_in": "r²SCAN", "starting_structure": "a calculated one from the Materials Project"}, "values": {"static_permittivity": 12.7, "electronic_permittivity": 3.73, "ionic_permittivity": 8.94, "refractive_index": 1.93, "principal_refractive_indices": [1.854, 1.97, 1.97], "birefringence": 0.116, "reflectance_below_the_gap": 0.101, "electronic_polarisability_Å3_per_formula_unit": 5.15, "static_permittivity_tensor": [[13.7, 0, 0], [0, 13.7, 0], [0, 0, 10.7]], "electronic_permittivity_tensor": [[3.88, 0, 0], [0, 3.88, 0], [0, 0, 3.44]], "born_charges_e": [{"site": "Pu", "mean": 3.92, "tensor": [[4.12, 0, 0], [0, 4.12, 0], [0, 0, 3.51]]}, {"site": "O", "mean": -2.54, "tensor": [[-3.0, 0, 0], [0, -3.0, 0], [0, 0, -1.63]]}, {"site": "F", "mean": -1.38, "tensor": [[-1.13, 0, 0], [0, -1.13, 0], [0, 0, -1.88]]}], "infrared_active_frequencies_cm-1": [160, 233, 290, 492], "permittivity_that_each_adds": [0.74, 2.34, 5.79, 0.08], "other_optical_frequencies_cm-1": [100, 168, 192, 271, 372, 443], "highest_polar_longitudinal_frequency_cm-1": 527}, "ground_state": {"method": "r²SCAN", "program": "dft", "energy_above_hull_meV_per_atom": 0, "magnetic_order": "antiferromagnetic"}, "notes_on_the_results": {"notes": ["Of the 8.94 that the ions add to the mean permittivity, 5.79 comes from the vibration at 290 cm⁻¹ (kinetic energy 91% O), 2.34 from that at 233 cm⁻¹ (77% F, 12% O and 11% Pu) and 0.74 from that at 160 cm⁻¹ (92% F). The polar vibrations' mean frequency, weighted by what each adds and taken over inverse squares, is 252 cm⁻¹.", "The lowest optical vibration's kinetic energy is 100% Pu, and the highest one's 83% O and 16% F.", "Where the gap without exact exchange is narrow or closed, as it is here, HSE06's electronic permittivity can be far off.", "Whether it has a gap depends on its magnetic state, since it is a metal in at least one other that was tried.", "The structure's symmetry forbids piezoelectricity.", "For comparison, the crystal was relaxed again and calculated wholly in PBEsol, with a U of 4 eV on Pu. Its volume there is 0.5% smaller. Its gap on the k-mesh is then 2.94 eV. That gives a mean electronic permittivity of 4.02 and a static one of 12.9, with the lowest vibration at 97 cm⁻¹. That relaxation, and any run in PBEsol with phonons or Berry phases, count in this record's times, but not in its values.", "The remaining notes are on the crystal's structure and ground state.", "The ground state's moments on plutonium are the spins alone, without the orbital moments that spin–orbit coupling brings. The real moments on plutonium, and their order, may be quite different, or they may vanish.", "A distortion to a lower symmetry strains the crystal by up to 1.7% and shifts atoms by up to 0.05 Å, which is averaged out in the structure that is given."]}, "run_times": {"this_property": ["r²SCAN finite-difference Γ-point phonons with their ground state (6 atoms, 420 k-points, spin-polarised): 8.4 min on 16 vCPUs (AMD EPYC).", "r²SCAN single point with Berry-phase polarisation, 13 runs (6 atoms, 630 k-points, spin-polarised): 58 s to 2.6 min each on 16 vCPUs (AMD EPYC), summing to 19 min.", "HSE06 single point (6 atoms, 90 k-points, spin-polarised): 3.5 min on 16 vCPUs (AMD EPYC).", "HSE06 DFPT permittivity and Born charges with their ground state, with its SCF unconverged (6 atoms, 90 k-points, spin-polarised): 34 s on 16 vCPUs (AMD EPYC).", "HSE06 DFPT permittivity and Born charges with their ground state (6 atoms, 90 k-points, spin-polarised): 18 min on 16 vCPUs (AMD EPYC).", "PBEsol+U single point, 6 runs (spin-polarised): from 14 s (12 atoms, 32 k-points, light settings) to 3.0 min (12 atoms, 224 k-points) on 4 vCPUs (AMD EPYC), summing to 5.5 min.", "PBEsol+U search for the lowest filling of the orbitals, 2 runs (12 atoms, spin-polarised, light settings): 11 s (16 k-points) and 51 s (18 k-points) on 4 vCPUs (AMD EPYC).", "PBEsol+U relaxation (12 atoms, 54 k-points, spin-polarised, 9 steps): 87 s on 16 vCPUs (AMD EPYC).", "PBEsol+U single point with band energies, 2 runs (6 atoms, 420 k-points, spin-polarised): 34 s (bands at 15 k-points) and 55 s (bands at 138 k-points) on 4 vCPUs (AMD EPYC).", "PBEsol+U DFPT Γ-point phonons, permittivity and Born charges with their ground state (6 atoms, 180 k-points, 720-point k-mesh for the field's response in a reduced basis, 1,152-point k-mesh for the sum of the electric susceptibility, spin-polarised): 4.2 min on 16 vCPUs (AMD EPYC).", "Together these used 15 vCPU-hours."]}}